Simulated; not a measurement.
{"formula": "La2IrPtZn", "space_group": "P4/nmm", "property": "Mössbauer parameters", "of": {"nucleus": "193Ir"}, "method": {"name": "r²SCAN", "program": "dft", "known_error": "These runs use's own PAW data, which differ from the ground state's."}, "notes": ["Spin–orbit coupling is left out, which can move the gradients at and beside Ir and Pt. In our tests it moved some heavy elements' by next to nothing, and Bi's in Bi₂Se₃ by over half."], "structure": {"origin_choice": 2, "cell": {"a": 4.181, "c": 13.645}, "sites": [["La", "2c", 0.25, 0.25, 0.1898], ["La", "2c", 0.25, 0.25, 0.6091], ["Ir", "2c", 0.25, 0.25, 0.3885], ["Pt", "2c", 0.25, 0.25, 0.8823], ["Zn", "2a", 0.75, 0.25, 0]], "relaxed_in": "r²SCAN", "starting_structure": "a calculated one from the Alexandria database"}, "values": {"sites": {"Ir": {"isomer_shift_mm_per_s": 3.55, "quadrupole_splitting_mm_per_s": 1.98, "Vzz_1e21_V_per_m2": 12.8, "asymmetry": 0, "Vzz_axis": "along c (towards a neighbouring La)"}}}, "ground_state": {"method": "r²SCAN", "program": "dft", "energy_above_hull_meV_per_atom": 68, "magnetic_order": "none"}, "notes_on_the_results": {"notes": ["The parameters are for atoms at rest. Velocities are for the γ ray of 73 keV. The splitting has the sign of eQVzz, for the ground level's tabulated quadrupole moment Q of +751 mb (Stone, IAEA, INDC(NDS)-0833, 2021).", "By Löwdin's projections in the DFT code, Ir's d orbitals hold 8.22 electrons, and dxy + dx²−y² − (dxz + dyz)/2 − dz² is +0.07, with z along the axis of Vzz. These counts move charge from anions to cations, so they compare only between sites with like neighbours, and to about 0.03 electron. A positive imbalance makes Vzz more positive, but uneven p orbitals, which aren't counted, often outweigh it.", "The isomer shift is against Ir metal, from the density at the nucleus by a straight line that is fitted to the measured shifts of 7 sites. So few sites make the known error itself unsure, and five of them are complex ions, which we calculated in salts of our own choice."]}, "run_times": {"this_property": ["r²SCAN single point with electric field gradients (10 atoms, 1,568 k-points): 2.5 min on 4 vCPUs (Intel Xeon).", "r²SCAN single point with electric field gradients on a coarser k-mesh as a check (10 atoms, 768 k-points): 2.1 min on 4 vCPUs (Intel Xeon).", "r²SCAN single point (10 atoms, 392 k-points): 43 s on 4 vCPUs (AMD EPYC).", "Together these used 22 vCPU-minutes."]}}